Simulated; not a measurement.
{"formula": "RbAgFe2Cl8", "space_group": "C2/m", "property": "magnetic ground state among collinear orders", "method": {"name": "r²SCAN+U+rVV10 (U = 2.5 eV on Fe)", "program": "dft", "known_error": "On oxides and halides with a U in our tests, it told rightly whether a magnet has a net moment or is an antiferromagnet in 158 of 184, missed measured ordered moments by 0.3 μB on average, and gave an order to 10 of 11 that really have none. Its competing phases and elements may have used any of our builds. Put on one zero, their energies agreed within 0.13 meV per atom in nine of ten, but about one magnetic run in fifty ended in another state."}, "notes": ["The moments are spins alone, and a site's is that within a sphere whose radius is about 0.4 of its atom's shortest bond.", "A label such as Cl1 counts that element's sites, in the structure's order.", "In our tests on five chlorides and bromides, the gap in r²SCAN with a U was up to 1.5 eV too narrow."], "caution": "Some of these results are doubtful; see the notes after them.", "structure": {"cell": {"a": 10.159, "b": 7.299, "c": 9.311, "beta": 100.45}, "sites": [["Rb", "2a", 0, 0, 0], ["Ag", "2c", 0, 0, 0.5], ["Fe", "4i", 0.4038, 0, 0.716], ["Cl", "4i", 0.2603, 0, 0.5082], ["Cl", "4i", 0.3184, 0, 0.9175], ["Cl", "8j", 0.0345, 0.255, 0.7189]], "relaxed_in": "r²SCAN+U+rVV10 (U = 2.5 eV on Fe)", "starting_structure": "a calculated one from the Alexandria database"}, "values": {"magnetic_order": "antiferromagnetic", "kind_of_order_is_decided_in_this_method": true, "net_moment_μB_per_formula_unit": 0.0, "site_moments_μB": {"Fe": [3.88, -3.88], "Cl1": [0.15, -0.15], "Cl2": [0.14, -0.14], "Cl3": [0.13, -0.13]}, "list_of_orders": [{"order": "the ground state's order (spins opposed in none of the Fe–Fe pairs at 4.78 Å, none at 5.30 Å and half at 5.89 Å)", "energy_meV_per_magnetic_atom": -5.3}, {"order": "spins opposed in all of the Fe–Fe pairs at 4.78 Å, none at 5.30 Å and half at 5.89 Å", "energy_meV_per_magnetic_atom": -5.3}, {"order": "spins opposed in none of the Fe–Fe pairs at 4.78 Å, all at 5.30 Å and half at 5.89 Å", "energy_meV_per_magnetic_atom": -4.9}, {"order": "spins opposed in all of the Fe–Fe pairs at 4.78 Å, all at 5.30 Å and half at 5.89 Å", "energy_meV_per_magnetic_atom": -4.8}, {"order": "parallel spins", "energy_meV_per_magnetic_atom": 0}]}, "ground_state": {"method": "r²SCAN+U+rVV10", "program": "dft", "energy_above_hull_meV_per_atom": 24}, "notes_on_the_results": {"notes": ["By their coarse meshes of k-points, the list's energies can be several meV off.", "Spins are parallel out to 5.30 Å, and opposed in half of the Fe–Fe pairs at 5.89 Å and in half at 6.25 Å. The spins form (110) layers 1.1 to 4.8 Å apart, two up and two down.", "This is the lowest state found from 18 collinear starts. The list's distances and energies, per Fe, are from rougher runs with fewer k-points, on the structure relaxed from parallel spins. With the full k-points, and relaxed only where that promised a gain, this state lies 5.3 meV per Fe below parallel spins. Relaxing this order promised next to no gain, so its structure is the one to which the parallel start relaxed. The list leaves out further states, from −4.1 up."]}}